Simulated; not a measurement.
{"formula": "CoGeTe", "space_group": "Pbca", "property": "band gap", "method": {"name": "HSE06, without phonons or spin–orbit coupling, but for the values that name the coupling", "program": "dft", "known_error": "In our tests on eight compounds of Cr, Fe, Co or Ni without moments, HSE06's gap was always wider than the measured one, by 0.5 to 2.3 eV, about as much as it lay above plain r²SCAN's."}, "notes": ["If this gap lies between the filled and the empty d levels of Co, HSE06 may overstate it, since in pyrite it sets such levels over 1 eV farther apart than GW does (Zhang and Jiang, 2021, Front. Chem. 9, 747972).", "HSE06's band edges were sought on its k-mesh, at points where the ground state's bands lie at or near their edges, and where its own levels pointed to a narrower gap. So a place that symmetry doesn't fix is usually taken from those bands, and is only rough.", "The change that spin–orbit coupling makes to the gap is from HSE06 made self-consistent with it.", "Coordinates of k are in the reciprocal axes of the conventional cell."], "caution": "The crystal's structure or ground state is in some doubt; see the notes after the results.", "structure": {"cell": {"a": 6.168, "b": 6.208, "c": 11.128}, "sites": [["Co", "8c", 0, 0.1105, 0.1108], ["Ge", "8c", 0.1631, 0.2256, 0.9315], ["Te", "8c", 0.1184, 0.0093, 0.6755]], "relaxed_in": "r²SCAN", "starting_structure": "a calculated one from the Materials Project"}, "values": {"band_gap_eV": 0.79, "gap_type": "indirect", "valence_top_at": "near k = (0, 0.16, 0.14)", "conduction_bottom_at": "Γ", "least_direct_gap_eV": 0.88, "least_direct_gap_at": "near k = (0, 0.07, 0)", "band_gap_with_spin_orbit_eV": 0.78, "least_direct_gap_with_spin_orbit_eV": 0.85}, "measured": ["Measured: band gap 0.6 eV (orthorhombic, approximate)."], "ground_state": {"method": "r²SCAN", "program": "dft", "energy_above_hull_meV_per_atom": 18, "band_gap_eV": 0.25, "band_gap_with_spin_orbit_eV": 0.24, "magnetic_order": "none"}, "notes_on_the_results": {"notes": ["At their nearest, the two edges' k-points lie 0.18 Å⁻¹ apart.", "The coupling changes the ground state's gap, and its direct gaps on average, by so little that the bands are taken not to be inverted by it.", "The remaining notes are on the crystal's structure and ground state.", "The ground state's band edges weren't searched for again with spin–orbit coupling, so its gap with that may be too wide."]}, "run_times": {"this_property": ["HSE06 single point with band energies, 3 runs (24 atoms, 54 k-points): from 86 s (bands at 9 k-points) to 1.7 min (bands at 10 k-points) on 32 vCPUs (AMD EPYC), summing to 4.7 min.", "HSE06 single point with band energies, 6 runs (24 atoms): from 59 s (8 k-points, bands at 6 k-points) to 90 s (24 k-points, bands at 8 k-points) on 16 vCPUs (AMD EPYC), summing to 7.1 min.", "HSE06 single point (24 atoms, 54 k-points): 3.6 min on 32 vCPUs (AMD EPYC).", "HSE06 single point, 2 runs (24 atoms): 99 s (8 k-points) and 2.8 min (24 k-points) on 16 vCPUs (AMD EPYC).", "HSE06+SOC single point with band energies, 3 runs (24 atoms, 24 k-points): from 20 min (bands at 3 k-points) to 34 min (bands at 7 k-points) on 8 vCPUs (AMD EPYC), summing to 87 min.", "Together these used 19 vCPU-hours."]}}